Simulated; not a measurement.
{"formula": "TaSe2", "space_group": "P6_3/mmc", "property": "surface energy and band edges", "of": {"face": "(0 0 0 1)", "termination": "Se, with Ta at 1.67 Å beneath it as cut"}, "method": {"name": "r²SCAN+rVV10 on a slab", "program": "dft", "known_error": "Magnets with a gap are untested, and on ten faces of other crystals ionisation energies were on average 0.8 eV too low in r²SCAN and 0.4 eV off in HSE06, and up to 1.7 and 1.1 too low."}, "notes": ["The slab was started in the crystal's magnetic order, and no other was tried at the face.", "Layers, chains or molecules can stay where the learned potential left them, with forces under the limit, so the outer atoms' moves are unsure.", "The moments are sizes, for each element's outermost atoms, however deep those lie. Each is within a sphere whose radius is about 0.4 of its atom's shortest bond, so a change in that bond at the face changes the value by that alone.", "The cut breaks no bond between nearest neighbours.", "The slab's atoms weren't shaken in DFT, so any distortion that orders the orbitals at the face may have been missed. In our tests with a U on six faces whose ions have a choice of orbitals, shaking lowered two surface energies, by 12 and 23%.", "The slab is bare and stoichiometric. A learned potential (PET-OMat) chose its cut and starting positions, from which r²SCAN+rVV10 relaxed it, with its middle held. A reconstruction may have been missed.", "The remaining notes are on the crystal's structure and ground state.", "The ground state's band edges weren't searched for again with spin–orbit coupling, so its gap with that may be too wide. The ground state's two gaps alone don't show whether spin–orbit coupling has inverted the bands.", "The magnetic orders were compared without spin–orbit coupling, which is strong on Ta, and can change which is lowest.", "r²SCAN+rVV10 can choose the wrong magnetic order, or give one to a crystal that really has none."], "caution": "Some of these results are doubtful; see the notes after them.", "values": {"surface_energy_J_per_m2": 0.18, "cleavage_energy_meV_per_A2": 23.0, "ionisation_energy_eV": 5.69, "electron_affinity_eV": 5.53, "gap_at_face_eV": 0.16, "tensile_surface_stress_averaged_over_directions_N_per_m": 0.0, "outer_atoms_move_out_from_slab_middle_A": {"Se": 0.0}, "moment_within_spheres_of_topmost_atoms_μB": {"Ta": 0.27}, "their_moment_within_spheres_in_the_crystal_μB": {"Ta": 0.27}}, "structure": {"cell": {"a": 3.45, "c": 13.07}, "sites": [["Ta", "2c", "1/3", "2/3", 0.25], ["Se", "4f", "1/3", "2/3", 0.6224]], "relaxed_in": "r²SCAN+rVV10", "starting_structure": "a calculated one from the Materials Project", "slab": {"atoms": 48, "thickness_A": 26.1, "surface_cell": {"a": 3.45, "b": 11.94, "gamma": 90.0}}}, "ground_state": {"method": "r²SCAN+rVV10", "program": "dft", "energy_above_hull_meV_per_atom": 0, "magnetic_order": "antiferromagnetic"}, "notes_on_the_results": {"notes": ["A calculation of the band edges in HSE06 failed, since the slab's spins changed in one of its runs.", "The values leave out spin–orbit coupling, which takes the crystal's gap from 0.16 to 0.08 eV, and can move both band edges. If it inverts the bands, the real face may have states that cross the gap.", "The remaining notes are on the crystal's structure and ground state.", "In its magnetic order, a distortion shifts atoms by up to 0.02 Å, which is averaged out in the structure that is given.", "Calculated moments can open a gap as narrow as this crystal's in one that is really a metal, as r²SCAN's do in TaSe₂, though a real gap may also be wider."]}, "run_times": {"this_property": ["The learned potential PET-OMat, first guess at the structure, which DFT may not use (24 atoms): 9 s on 4 vCPUs (Intel Xeon).", "The learned potential PET-OMat, screening and relaxations of candidate slabs, 2 runs: 2.4 min (at most 133 atoms, 3 faces) and 2.5 min (at most 96 atoms, 6 faces) on 16 vCPUs.", "r²SCAN+rVV10 relaxation in a fixed cell, 2 runs (14 k-points, spin-polarised, cell with vacuum): 79 s (24 atoms, 3 steps) and 6.4 min (48 atoms, 2 steps) on 16 vCPUs (AMD EPYC).", "r²SCAN+rVV10 single point, 4 runs (spin-polarised): from 61 s (24 atoms, 27 k-points, cell with vacuum) to 8.0 min (48 atoms, 27 k-points, cell with vacuum) on 16 vCPUs, summing to 12 min.", "r²SCAN+rVV10 single point with band energies, 2 runs (spin-polarised): 61 s (24 atoms, 48 k-points, bands at 1 k-point) and 9.6 min (48 atoms, 27 k-points, bands at 23 k-points, cell with vacuum) on 16 vCPUs.", "r²SCAN+rVV10 single point with band energies (24 atoms, 12 k-points, bands at 1 k-point, spin-polarised): 68 s on 4 vCPUs (AMD EPYC).", "HSE06 single point with band energies, 3 runs (24 atoms, 12 k-points, spin-polarised): from 5.4 min (bands at 4 k-points) to 8.5 min (bands at 7 k-points) on 32 vCPUs (AMD EPYC), summing to 21 min.", "PBEsol+U single point (24 atoms, 6 k-points, spin-polarised): 22 s on 4 vCPUs (AMD EPYC).", "HSE06 single point, 2 runs (24 atoms, spin-polarised): 7.8 min (12 k-points) and 61 min (10 k-points, cell with vacuum) on 16 vCPUs (AMD EPYC).", "Together these used 39 vCPU-hours."]}}